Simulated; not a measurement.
{"formula": "SrZnVF6", "space_group": "P312", "property": "refractive index and optical absorption", "method": {"name": "r²SCAN+U by independent particles, moved to HSE06's gap, without excitons, local fields, phonons or spin–orbit coupling", "program": "dft", "known_error": "We have no test on magnets, and in our tests on 54 other crystals with direct gaps over 1.2 eV, it missed the refractive index measured below the gap by 3% on average."}, "notes": ["In a magnet one shift for all transitions is crude, and those within an ion's own shell, which colour many such crystals, are missing.", "The onsets share the error of HSE06's gap. In our tests on 44 magnetic insulators of 3d metals, HSE06 missed the measured gap, mostly an edge of absorption, by 0.7 eV on average, and was usually too wide.", "The remaining notes are on the crystal's structure and ground state.", "In our tests on five chlorides and bromides, the gap in r²SCAN with a U was up to 1.5 eV too narrow. We have tested no fluoride, whose gap may be several eV too narrow.", "r²SCAN+U can choose the wrong magnetic order, or give one to a crystal that really has none."], "caution": "The crystal's structure or ground state is in some doubt; see the notes after the results.", "values": {"refractive_index_at_long_wavelengths": 1.47, "electronic_permittivity": 2.18, "refractive_index_at_589_nm": 1.48, "refractive_index_at_589_nm_by_polarisation": {"across c": 1.49, "along c": 1.48}, "birefringence_at_long_wavelengths": 0.007, "birefringence_at_589_nm": 0.007, "abbe_number": 71, "onset_of_direct_absorption_at_1_per_μm_eV": 6.24, "onset_above_band_gap_eV": 3.35, "onset_of_direct_absorption_at_10_per_μm_eV": 8.73, "direct_absorption_at_589_nm_per_μm": 0, "efficiency_of_an_ideal_solar_cell_0.5_μm_thick_by_direct_absorption_percent": 0.4}, "structure": {"cell": {"a": 5.391, "c": 5.187}, "sites": [["Sr", "1a", 0, 0, 0], ["Zn", "1d", "1/3", "2/3", 0.5], ["V", "1f", "2/3", "1/3", 0.5], ["F", "6l", 0.007, 0.3628, 0.2852]], "relaxed_in": "r²SCAN+U (U = 1 eV on V)", "starting_structure": "a calculated one from the Alexandria database"}, "ground_state": {"method": "r²SCAN+U", "program": "dft", "energy_above_hull_meV_per_atom": 32, "magnetic_order": "ferromagnetic", "kind_of_order_is_decided_in_this_method": false}, "notes_on_the_results": {"notes": ["Every transition is moved up by 1.04 eV, which makes the least direct gap 2.92 eV, as in HSE06. The band gap in HSE06 is 2.89 eV, and without phonons nothing is absorbed between the two.", "The transition across r²SCAN+U's least direct gap, at Γ, is forbidden or nearly so: its Kane energy 2|p|²/m is under 0.01 eV. No transition at that point up to 3.0 eV higher has a mean Kane energy of 1 eV.", "Direct absorption that is under 1 per μm, but can still matter in a thick piece, begins at the least direct gap of 2.92 eV.", "Some polarisation reaches 1 per μm at 6.03 eV, and at 6.39 eV all of them do, a spread of 0.36 eV. By axis, it is first reached at 6.39 eV across c and 6.03 eV along c.", "Up to 10 eV, the mean ε₂, smoothed by 0.1 eV, has a peak of 0.17 at 6.8 eV.", "Sunlight (AM1.5G) offers 2.5 mA/cm² above the band gap of 2.89 eV, of which a film 500 nm thick on a mirror, with no reflection at its front, absorbs 0.2. With only the radiative loss of a perfect absorber with that gap, a film's efficiency would be 0.4%.", "The remaining notes are on the crystal's structure and ground state.", "The magnetic order is undecided, since the lowest states are too close to rank with confidence.", "The gap depends on the order: in r²SCAN+U and on the same k-points, another state, with opposed spins and no net moment, has a gap that is 0.09 eV wider."]}, "run_times": {"this_property": ["HSE06 single point with band energies (9 atoms, 4×4×4 k-mesh, bands at 2 k-points, spin-polarised): 35 s on 16 vCPUs (AMD EPYC).", "r²SCAN+U single point with independent-particle optics (9 atoms, 384 k-points, 79 bands, k·p interpolation between the k-points, spin-polarised): 2.2 min on 4 vCPUs (Intel Xeon).", "r²SCAN+U single point with independent-particle optics (9 atoms, 384 k-points, 1 k-point for the optics, 24 empty bands, spin-polarised): 95 s on 4 vCPUs (Intel Xeon).", "Together these used 25 vCPU-minutes."]}}